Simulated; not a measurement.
{"formula": "Sc3Ni2Si2", "space_group": "Pbcm", "property": "electric field gradients and quadrupole couplings", "method": {"name": "r²SCAN", "program": "our DFT code", "known_error": "In our tests on 74 crystals, 83 quadrupole couplings of various elements lay typically 10% from the measured ones, and within 25% four times in five, though small ones can be far off."}, "notes": ["The gradients are for atoms at rest. Vzz is the tensor's principal value of largest size. A coupling is the size of eQVzz/h, for the isotope's tabulated quadrupole moment Q (Stone, IAEA, INDC(NDS)-0833, 2021). A site's number counts its element's sites in the structure's order.", "The gradient at Ni is less sure than the known error says. In our repeats of gradients over 0.3 × 10²¹ V/m² that passed our other checks, our DFT code's and VASP's sizes differed by over a quarter at 17 of 48 sites of Ni and 12 of 44 of Ir, against 4% of all others."], "caution": "Some of these results are doubtful; see the notes after them.", "structure": {"cell": {"a": 5.231, "b": 7.27, "c": 11.872}, "sites": [["Sc", "4d", 0.1333, 0.2452, 0.25], ["Sc", "8e", 0.3658, 0.602, 0.103], ["Ni", "8e", 0.1226, 0.5382, 0.5897], ["Si", "4c", 0.1536, 0.25, 0], ["Si", "4d", 0.3526, 0.8927, 0.25]], "relaxed_in": "r²SCAN", "starting_structure": "a calculated one from the Alexandria database"}, "values": {"sites": {"Sc1": {"Vzz_1e21_V_per_m2": -1.71, "asymmetry": 0.07, "Vzz_axis": "at 30° to its shortest bond (to Si)", "isotope": "45Sc", "quadrupole_coupling_size_MHz": 9.11, "highest_NQR_line_MHz": 1.95}, "Sc2": {"Vzz_1e21_V_per_m2": -1.87, "asymmetry": 0.68, "Vzz_axis": "at 34° to its shortest bond (to Ni)", "isotope": "45Sc", "quadrupole_coupling_size_MHz": 9.97, "highest_NQR_line_MHz": 2.03}, "Ni": {"Vzz_1e21_V_per_m2": 5.02, "asymmetry": 0.04, "isotope": "61Ni", "quadrupole_coupling_size_MHz": 19.7, "highest_NQR_line_MHz": 9.83}, "Si1": {"Vzz_1e21_V_per_m2": -1.45, "asymmetry": 0.7}, "Si2": {"Vzz_1e21_V_per_m2": -0.93, "asymmetry": 0.21}}}, "ground_state": {"method": "r²SCAN", "program": "our DFT code", "energy_above_hull_meV_per_atom": 15, "magnetic_order": "none"}, "notes_on_the_results": {"notes": ["At Ni, Si1 and Si2, a coarser mesh of k-points may change the gradient by up to a quarter, or by 0.04 × 10²¹ V/m² where it is small."]}, "run_times": {"this_property": ["Our DFT code, r²SCAN single point with electric field gradients, 2 runs (28 atoms): 26 s (210 k-points) and 37 s (120 k-points) on 16 vCPUs (Intel Xeon)."]}}